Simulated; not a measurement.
{"formula": "Y2ScAl", "space_group": "P4mm", "property": "a calculation that gave no result", "of": {"calculation": "the spins' linear response", "settings": {"transition": "Néel", "functional": "r2SCAN"}}, "method": {"name": "the spins' linear response, for the crystal as relaxed in r²SCAN", "program": "dft"}, "notes": ["The remaining notes are on the crystal's structure and ground state.", "r²SCAN can give a metal moments that are too large, or that the real one lacks, and can choose the wrong order."], "caution": "The crystal's structure or ground state is in some doubt; see the notes after the results.", "structure": {"cell": {"a": 3.483, "c": 8.693}, "sites": [["Y", "1a", 0, 0, 0], ["Y", "1b", 0.5, 0.5, 0.3119], ["Sc", "1a", 0, 0, 0.5846], ["Al", "1b", 0.5, 0.5, 0.7747]], "relaxed_in": "r²SCAN", "starting_structure": "a calculated one from the Alexandria database"}, "ground_state": {"method": "r²SCAN", "program": "dft", "energy_above_hull_meV_per_atom": 66, "magnetic_order": "antiferromagnetic"}, "notes_on_the_results": {"notes": ["The calculation in r²SCAN gave no ordering temperature. The response couldn't be completed, as happens where a moment dies on the finer mesh or the state is unstable, so there are no values.", "The remaining notes are on the crystal's structure and ground state.", "Another structure of this formula, one from Alexandria in space group Imm2, lies 24 meV per atom below the crystal."]}, "run_times": {"this_calculation": ["r²SCAN single point (8 atoms, 72 k-points, spin-polarised, light settings): 22 s on 4 vCPUs (Intel Xeon).", "r²SCAN single point with exchange couplings, stopped by an error (8 atoms, 448 k-points, spin-polarised): 4.1 min on 16 vCPUs (AMD EPYC).", "Together these used 68 vCPU-minutes."]}}